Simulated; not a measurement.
{"formula": "K2Tl3GaI6", "space_group": "C2/m", "property": "relaxed structure and formation energy", "method": {"name": "r²SCAN+rVV10", "program": "our DFT code"}, "notes": ["A learned potential took the relaxation's first steps, and DFT finished it. No distortion of lower symmetry was looked for, except any that an order of spins or orbitals brings, so the crystal may be unstable against one.", "The values with spin–orbit coupling rest on a further run, with no atom moved. All the others leave it out. In our tests on six compounds, our DFT code and VASP differed by 0.01 eV per atom on average in the coupling's effect on the formation energy.", "The hull is built from a list of measured and predicted phases of these elements, in the same method. Most of those were relaxed by a learned potential and then loosely by DFT, which in a few left the potential's cell as it was.", "Without spin–orbit coupling, which lowers free atoms of Tl, Pb, Bi and Po, the cohesive energy is too high.", "A label such as Tl1 counts that element's sites, in the structure's order.", "The formation energy is relative to bcc K, hcp Tl, α-Ga and solid I₂.", "Our list of phases has no other structure of this formula, so none was compared.", "Without spin–orbit coupling, the gap in r²SCAN+rVV10 of a halide of Tl or Pb is typically about 10% too narrow.", "With spin–orbit coupling a gap in r²SCAN+rVV10 is usually too narrow, so it needn't be nearer the real one than the gap without."], "values": {"formation_energy_eV_per_atom": -0.952, "energy_above_hull_meV_per_atom": 50, "cohesive_energy_eV_per_atom": 2.67, "band_gap_eV": 2.57, "gap_is_direct": false, "least_direct_gap_eV": 2.6, "density_g_per_cm3": 5.12, "volume_Å3_per_atom": 41.15, "magnetic_order": "none", "formation_energy_with_spin_orbit_eV_per_atom": -0.903, "band_gap_with_spin_orbit_eV": 2.38, "least_direct_gap_with_spin_orbit_eV": 2.4, "dimensions_of_bonding": 3, "is_polar": false, "nearest_neighbours_Å": {"Ga–I": 3.3, "K–I": 3.44, "Tl–I": 3.46}, "neighbours": {"K": "6 I (2 at 3.44, 3 at 3.45 and 1 at 3.48 Å) [KI₆ octahedron]", "Tl1": "6 I (2 at 3.47 and 4 at 3.54 Å) [TlI₆ octahedron, angles 87 to 93°]", "Tl2": "6 I (3 at 3.46, 2 at 3.47 and 1 at 3.54 Å) [TlI₆ octahedron, angles 85 to 94°]", "Ga": "6 I (2 at 3.30 and 4 at 3.37 Å) [GaI₆ octahedron]", "I1": "1 Ga at 3.30 Å, 2 K at 3.44 Å and 3 Tl (2 at 3.46 and 1 at 3.54 Å)", "I2": "3 K (2 at 3.45 and 1 at 3.48 Å) and 3 Tl at 3.47 Å", "I3": "2 Ga at 3.37 Å, 1 K at 3.45 Å and 3 Tl (1 at 3.46 and 2 at 3.54 Å)"}, "lowest_mixture_of_other_formulas": [{"formula": "TlI", "space_group": "Cmcm", "share_of_atoms": 0.5, "formation_energy_eV_per_atom": -0.724, "structure_is_from": "the Materials Project"}, {"formula": "KI", "space_group": "Fm-3m", "share_of_atoms": 0.25, "formation_energy_eV_per_atom": -1.693, "structure_is_from": "the Materials Project"}, {"formula": "KGaI3", "space_group": "P2_1/c", "share_of_atoms": 0.208, "formation_energy_eV_per_atom": -1.038, "structure_is_from": "OQMD"}, {"formula": "Ga", "share_of_atoms": 0.042}], "energy_above_that_mixture_meV_per_atom": 50}, "structure": {"cell": {"a": 21.312, "b": 4.865, "c": 9.802, "beta": 103.68}, "sites": [["K", "4i", 0.3357, 0, 0.1665], ["Tl", "2a", 0, 0, 0], ["Tl", "4i", 0.3305, 0, 0.6613], ["Ga", "2c", 0, 0, 0.5], ["I", "4i", 0.1596, 0, 0.5832], ["I", "4i", 0.1677, 0, 0.0851], ["I", "4i", 0.4977, 0, 0.7362]], "relaxed_in": "r²SCAN+rVV10", "before_relaxation": {"source": "a calculated one from the Alexandria database", "space_group": "C2/m", "cell": {"a": 21.748, "b": 4.98, "c": 9.981, "beta": 103.26}, "sites": [["K", "4i", 0.3352, 0, 0.169], ["Tl", "2a", 0, 0, 0], ["Tl", "4i", 0.3317, 0, 0.6638], ["Ga", "2c", 0, 0, 0.5], ["I", "4i", 0.1599, 0, 0.58], ["I", "4i", 0.1667, 0, 0.083], ["I", "4i", 0.4982, 0, 0.7361]]}}, "notes_on_the_results": {"notes": ["Through its 6 I, Tl1 shares edges with 6 Tl and 2 Ga, and corners with 4 Ga. Through its 6 I, Tl2 shares edges with 6 Tl and 2 Ga, and a corner with 1 Ga. Through its 6 I, Ga shares edges with 6 Tl and 2 Ga, and corners with 6 Tl. That count leaves out K.", "No moments survive from a start with parallel spins.", "The band gap is indirect, from a point near k = (0, 0.5, 0) to the zone-boundary point k = (1, 0, 0). The least direct gap lies at the zone-boundary point k = (1, 0, 0). Here k is in the reciprocal axes of the conventional cell."], "on_the_method": {"known_error": "On compounds with a large volume per atom in our tests, it missed measured formation enthalpies by 0.06 eV per atom and volumes by 1.7% on average. Its competing phases and elements may have used any of our builds. Put on one zero, their energies agreed within 0.13 meV per atom in nine of ten, but about one magnetic run in fifty ended in another state."}}, "run_times": {"relaxation_and_ground_state": ["The learned potential PET-MAD, first guess at the structure, which DFT may not use (12 atoms): 17 s on 4 vCPUs (Intel Xeon).", "Our DFT code, r²SCAN+rVV10 single point, 2 runs (12 atoms): 10 s (15 k-points) and 24 s (25 k-points, spin-polarised) on 4 vCPUs (Intel Xeon).", "Our DFT code, r²SCAN+rVV10 relaxation, 2 runs (12 atoms): 19 s (96 k-points, 2 steps) and 20 s (25 k-points, 7 steps) on 16 vCPUs (Intel Xeon).", "Our DFT code, r²SCAN+rVV10 single point with band energies, 2 runs (12 atoms, 24 k-points): 8 s (bands at 43 k-points) and 21 s (bands at 61 k-points) on 16 vCPUs (Intel Xeon).", "Our DFT code, r²SCAN+rVV10+SOC single point with band energies, 2 runs (12 atoms, 15 k-points): 10 s (bands at 9 k-points) and 24 s (with a search for the band edges over many further k-points) on 16 vCPUs (Intel Xeon).", "Together these used 31 vCPU-minutes."]}}